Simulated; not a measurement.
{"formula": "Sc6Cu2O", "space_group": "P2_1/c", "property": "electric field gradients and quadrupole couplings", "method": {"name": "r²SCAN", "program": "dft", "known_error": "In our tests on 74 crystals, 83 quadrupole couplings of various elements lay typically 10% from the measured ones, and within 25% four times in five, though small ones can be far off."}, "notes": ["The gradients are for atoms at rest. Vzz is the tensor's principal value of largest size. A coupling is the size of eQVzz/h, for the isotope's tabulated quadrupole moment Q (Stone, IAEA, INDC(NDS)-0833, 2021). A site's number counts its element's sites in the structure's order.", "The remaining notes are on the crystal's structure and ground state.", "r²SCAN binds monovalent Cu in oxides too weakly against divalent Cu and the metal, by about 0.1 eV for each Cu atom in our test against measurement. So it makes Cu₂O unstable against CuO and Cu, though the real one is stable.", "r²SCAN puts Cu's and Ag's filled d levels too high, so such a compound's gap is typically 0.6 to 1.1 eV too narrow, and can close."], "caution": "Some of these results are doubtful; see the notes after them.", "values": {"sites": {"Sc1": {"Vzz_1e21_V_per_m2": -1.11, "asymmetry": 0.61, "isotope": "45Sc", "quadrupole_coupling_size_MHz": 5.92, "highest_NQR_line_MHz": 1.22}, "Sc2": {"Vzz_1e21_V_per_m2": -1.48, "asymmetry": 0.74, "isotope": "45Sc", "quadrupole_coupling_size_MHz": 7.85, "highest_NQR_line_MHz": 1.58}, "Sc3": {"Vzz_1e21_V_per_m2": 1.44, "asymmetry": 0.93, "isotope": "45Sc", "quadrupole_coupling_size_MHz": 7.66, "highest_NQR_line_MHz": 1.49}, "Cu": {"Vzz_1e21_V_per_m2": 1.63, "asymmetry": 0.81, "Vzz_axis": "at 26° to its shortest bond (to Sc)", "isotope": "63Cu", "quadrupole_coupling_size_MHz": 8.69, "highest_NQR_line_MHz": 4.79}, "O": {"Vzz_1e21_V_per_m2": -0.24, "asymmetry": 0.72, "isotope": "17O", "quadrupole_coupling_size_MHz": 0.148, "highest_NQR_line_MHz": 0.041}}}, "structure": {"cell": {"a": 6.027, "b": 6.212, "c": 10.577, "beta": 124.21}, "sites": [["Sc", "4e", 0.1384, 0.0175, 0.2461], ["Sc", "4e", 0.2701, 0.7194, 0.0552], ["Sc", "4e", 0.3363, 0.2174, 0.0548], ["Cu", "4e", 0.2745, 0.0421, 0.7518], ["O", "2a", 0, 0, 0]], "relaxed_in": "r²SCAN", "starting_structure": "a calculated one from the Alexandria database"}, "ground_state": {"method": "r²SCAN", "program": "dft", "energy_above_hull_meV_per_atom": 20, "magnetic_order": "none"}, "notes_on_the_results": {"notes": ["By Löwdin's projections, Cu's d orbitals hold 9.63 electrons, and dxy + dx²−y² − (dxz + dyz)/2 − dz² is −0.01, with z along the axis of Vzz. These counts move charge from anions to cations, so they compare only between sites with like neighbours, and to about 0.03 electron. A positive imbalance makes Vzz more positive, but uneven p orbitals, which aren't counted, often outweigh it.", "At Sc1, Sc2, Sc3 and O, a coarser mesh of k-points may change the gradient by up to a quarter, or by 0.04 × 10²¹ V/m² where it is small.", "Where the asymmetry is near 1, Vzz's sign and axis say little."]}, "run_times": {"this_property": ["r²SCAN single point with electric field gradients, 2 runs (18 atoms): 25 s (280 k-points) and 35 s (540 k-points) on 16 vCPUs (AMD EPYC).", "r²SCAN single point (18 atoms, 280 k-points): 31 s on 16 vCPUs (AMD EPYC).", "Together these used 24 vCPU-minutes."]}}